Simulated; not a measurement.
{"formula": "Mg2Pb", "space_group": "Fm-3m", "property": "relaxed structure and ground state", "method": {"name": "B3LYP", "program": "dft", "in_general": "The crystal is relaxed with density functional theory in a plane-wave PAW code, using B3LYP, a hybrid functional that was fitted to molecules, with a fifth of exact exchange, with spin. DFT starts from a learned potential's guess (PET-MAD or PET-OMat) where that lies near the starting structure, and from the starting structure too where the guess goes far. A few collinear magnetic orders are tried wherever a moment survives, and the relaxation keeps the starting symmetry unless such an order lowers it. All this is at 0 K, for perfectly ordered crystals, without zero-point energy, spin–orbit coupling, a Hubbard U or long-range dispersion forces. Here r²SCAN relaxes each crystal first and searches its magnetic orders. B3LYP then relaxes it again on a coarser k-mesh, and its energy is corrected to the usual mesh by the change that r²SCAN shows between the two. In HSE06, where we tested it, that leaves an error of about 2 meV per atom in an insulator, and up to 20 in a metal. Where both functionals give a crystal no moments and a gap of over 0.15 eV, and r²SCAN shows that the coarser mesh displaces its structure, that is corrected in the same way.", "caveats": ["Spin–orbit coupling, which is left out, may narrow or close this gap. In our tests on 186 insulators with lead, pooled over methods from PBE and r²SCAN to hybrids and G₀W₀, it took 0.3 eV off the gap in the median, and up to 1.4."]}, "structure": {"cell": {"a": 6.889}, "sites": [["Mg", "8c", 0.25, 0.25, 0.25], ["Pb", "4a", 0, 0, 0]], "relaxed_in": "B3LYP", "starting_structure": "a measured one from the Crystallography Open Database", "before_relaxation": {"space_group": "Fm-3m", "cell": {"a": 6.815}, "sites": [["Mg", "8c", 0.25, 0.25, 0.25], ["Pb", "4a", 0, 0, 0]]}}, "values": {"volume_Å3_per_atom": 27.24, "density_g_per_cm3": 5.2, "formation_energy_eV_per_atom": -0.266, "band_gap_eV": 0.53, "least_direct_gap_eV": 0.89, "magnetic_order": "none"}, "measured": ["Measured at an unlisted temperature: a = 6.815 Å (Fässler and Kronseder, Zeitschrift für Kristallographie - New Crystal Structures 214, 438, 1999; COD 8101623). The relaxed volume is 3.3% larger."], "notes_on_the_results": {"notes": ["Relaxed Mg₂Pb: space group Fm-3m, 3 atoms in the primitive cell, 27.24 Å³ per atom, 5.20 g/cm³", "Neighbours: Mg has 4 Pb at 2.98 Å and 6 Mg at 3.44 Å. Pb has 8 Mg at 2.98 Å [cube].", "Formation energy: −0.266 eV per atom, from hcp Mg (space group P6_3/mmc) and fcc Pb (space group Fm-3m).", "Magnetism: no moments.", "r²SCAN had relaxed the crystal to 26.53 Å³ per atom.", "Band gap (B3LYP): 0.53 eV, indirect, from Γ to X. The least direct gap is 0.89 eV, at Γ. Spin–orbit coupling, which is left out, may narrow or close this gap. In our tests on 186 insulators with lead, pooled over methods from PBE and r²SCAN to hybrids and G₀W₀, it took 0.3 eV off the gap in the median, and up to 1.4. On this structure r²SCAN's gap is 0.20 eV, and its least direct gap is 0.52 eV."]}, "run_times": {"this_calculation": ["r²SCAN single point, 6 runs (3 atoms): from 1 s (5×5×5 k-mesh) to 9 s (5×5×5 k-mesh, spin-polarised) on 4 vCPUs (Intel Xeon), summing to 29 s.", "r²SCAN relaxation (3 atoms, 6×6×6 k-mesh, 3 steps): 11 s on 4 vCPUs (Intel Xeon).", "B3LYP relaxation (3 atoms, 5×5×5 k-mesh, 3 steps): 31 s on 16 vCPUs (Intel Xeon).", "r²SCAN single point with band energies, 4 runs (3 atoms, 7×7×7 k-mesh): from 2 s (bands at 68 k-points) to 5 s (bands at 11 k-points) on 4 vCPUs (Intel Xeon), summing to 14 s.", "B3LYP single point (3 atoms, 6×6×6 k-mesh): 6 s on 16 vCPUs (Intel Xeon).", "B3LYP single point with band energies, 2 runs (3 atoms, 6×6×6 k-mesh, bands at 2 k-points): 9 to 14 s each on 16 vCPUs (Intel Xeon).", "Together these used 20 vCPU-minutes."]}}